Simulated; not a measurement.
{"formula": "CuInO(PO4)", "space_group": "Pnma", "property": "lattice thermal conductivity", "of": {"temperature_K": 300}, "method": {"name": "the phonons' Boltzmann equation with three-phonon, four-phonon and isotope scattering but none by spins, and wave-like tunnelling between branches, on forces from r²SCAN", "program": "The DFT code, and phono3py 4.13, with our own scripts for the force constants, the four-phonon rates and the isotopes' scattering", "known_error": "In our test of r²SCAN near 300 K on 44 crystals that are bonded in three dimensions, it lay typically 13% above single crystals' measured values and 50% above polycrystals', and one in ten was off by a factor of 2. None of those was a metal or a magnet, or held hydrogen. Our first tests had four-phonon rates from the quartic constants alone. With this record's method, on r²SCAN's or r²SCAN+rVV10's forces from the DFT code, 68 crystals' conductivities near 300 K lay a median of 12% above their measured values, and missed them by a factor of 1.3 on average. Most of those have no molecular ion."}, "notes": ["The conductivity is a mean over directions, for the perfect lattice as it is at 0 K, whether or not that survives to this temperature.", "The force constants were fitted to the forces in 22 randomly displaced supercells, with Born charges found by perturbation theory with PBEsol+U, on the crystal as relaxed in that, with a U of 7 eV on Cu.", "The strongest bonds set the cubic forces' share, which says little of a loosely held atom.", "The carriers' medians are weighted by the heat that each mode carries, and that of the free path needn't be the product of the other two. These medians follow whichever modes still carry the heat, so more scattering can raise them.", "Branches are counted from the lowest at each wavevector.", "The phonons' mesh has 175 wavevectors, and a listed mode's share of the heat is that of all its equivalent wavevectors together. The modes nearest Γ also stand for the longer waves that the mesh misses, so their shares, and those of the lowest frequencies, depend on the mesh.", "Tunnelling between branches is in the conductivity, and is left out of the shares of the heat and of the medians.", "The grains' walls are taken to scatter every phonon. The values by axis within one grain have the bulk crystal's tunnelling.", "An element's sites are numbered in the order in which the structure lists them.", "The heat capacity and the diffusivity too are the vibrations' alone.", "Wavevectors q are in the reciprocal axes of the conventional cell.", "The remaining notes are on the crystal's structure and ground state.", "r²SCAN can choose the wrong magnetic order, or give one to a crystal that really has none."], "caution": "The crystal's structure or ground state is in some doubt; see the notes after the results.", "values": {"conductivity_W_per_m_K": null, "conductivity_by_axis_W_per_m_K": {"a": null, "b": null, "c": 4.0}, "isotopically_pure_conductivity_W_per_m_K": null, "conductivity_in_100_nm_grains_W_per_m_K": 3.1, "conductivity_by_axis_within_one_100_nm_grain_W_per_m_K": {"a": null, "b": null, "c": 2.9}, "frequency_below_which_heat_is_carried_in_100_nm_grains_cm-1": {"50%": 69, "90%": 172}, "percent_of_heat_by_the_lowest_three_branches_in_100_nm_grains": 55, "lattice_thermal_diffusivity_mm2_per_s": null, "isochoric_heat_capacity_MJ_per_m3_K": 2.44, "heat_carriers": null, "frequency_below_which_heat_is_carried_cm-1": {"50%": 57, "90%": 144}, "percent_of_heat_by_frequency_cm-1": {"0 to 25": 8, "25 to 50": 30, "50 to 75": 29, "75 to 100": 13, "100 to 125": 7, "125 to 150": 5, "150 to 175": 2, "175 to 200": 1, "200 to 225": 1, "over 225": 5}, "percent_of_heat_by_branch": {"1": 29, "2": 24, "3": 15, "4": 2, "5": 6, "6": 2, "7 to 96": 23}, "modes_that_carry_the_most_heat": [{"branch": 1, "at": "q = (0, 1/7, 0)", "equivalent_wavevectors": 2, "frequency_cm-1": 20, "speed_km_per_s": 2.7, "lifetime_ps": 150, "percent_of_heat": 5.0}, {"branch": 2, "at": "q = (0, 1/7, 0)", "equivalent_wavevectors": 2, "frequency_cm-1": 26, "speed_km_per_s": 3.6, "lifetime_ps": 74, "percent_of_heat": 4.3}, {"branch": 3, "at": "q = (0, 1/7, 0)", "equivalent_wavevectors": 2, "frequency_cm-1": 52, "speed_km_per_s": 7.0, "lifetime_ps": 19, "percent_of_heat": 4.0}, {"branch": 2, "at": "q = (1/5, 1/7, 1/5)", "equivalent_wavevectors": 8, "frequency_cm-1": 52, "speed_km_per_s": 3.6, "lifetime_ps": 14, "percent_of_heat": 3.1}, {"branch": 3, "at": "q = (1/5, 0, 0)", "equivalent_wavevectors": 2, "frequency_cm-1": 50, "speed_km_per_s": 5.6, "lifetime_ps": 17, "percent_of_heat": 3.0}, {"branch": 3, "at": "q = (1/5, 1/7, 0)", "equivalent_wavevectors": 4, "frequency_cm-1": 66, "speed_km_per_s": 5.6, "lifetime_ps": 9.9, "percent_of_heat": 2.9}, {"branch": 1, "at": "q = (1/5, 1/7, 0)", "equivalent_wavevectors": 4, "frequency_cm-1": 38, "speed_km_per_s": 3.4, "lifetime_ps": 26, "percent_of_heat": 2.7}, {"branch": 1, "at": "q = (1/5, 0, 0)", "equivalent_wavevectors": 2, "frequency_cm-1": 22, "speed_km_per_s": 2.5, "lifetime_ps": 73, "percent_of_heat": 2.6}], "heat_capacity_weighted_anharmonic_linewidth_percent_of_frequency": 2.1, "cubic_forces_at_classical_thermal_displacements_percent_of_harmonic": 14, "four_phonon_percent_of_heat_carrying_phonons_scattering": null, "tunnelling_percent_of_conductivity": null}, "structure": {"cell": {"a": 7.84, "b": 6.645, "c": 7.277}, "sites": [["Cu", "4a", 0, 0, 0], ["In", "4c", 0.1774, 0.25, 0.2874], ["P", "4c", 0.3951, 0.25, 0.8583], ["O", "4c", 0.0681, 0.25, 0.5489], ["O", "4c", 0.2457, 0.25, 0.9925], ["O", "4c", 0.4319, 0.25, 0.3762], ["O", "8d", 0.1215, 0.563, 0.2308]], "relaxed_in": "r²SCAN", "starting_structure": "a measured one from the Crystallography Open Database"}, "ground_state": {"method": "r²SCAN", "program": "dft", "energy_above_hull_meV_per_atom": 15, "magnetic_order": "antiferromagnetic"}, "notes_on_the_results": {"notes": ["The isotopes' scattering is by Tamura's formula, with each atom's density of modes from our own sum over 10,416 wavevectors, in place of phono3py's widths.", "The four-phonon rates are our own sum of the golden rule. Beside the quartic constants, their amplitude has the cubic ones in second order, which cancel much of the quartic term where stiff bonds swing.", "Resonances, which the three-phonon rates already count, are subtracted from the four-phonon ones, and a rate that then falls below zero is set to zero.", "The forces are those of the antiferromagnetic state that was calculated, at 0 K. Its spins then have less symmetry than the crystal, so the fit averages the force constants over their domains, and misses the harmonic forces by 0.7%. Heat that the spins carry is left out, and so is their scattering of phonons. That scattering would lower the lattice's part, above all where the spins are disordered. In our test at 300 K, MnF₂, MnO and MnTe, and NiO and Fe₂O₃ with a U, came out at 0.7 to 1.4 times their measured conductivities, but Cr₂O₃ at 3.4 times.", "The values along a and b aren't settled, since in the relaxation-time approximation they change by up to 22% between a coarser mesh of phonons and this one.", "The bulk crystal's mean conductivity isn't settled, since in the relaxation-time approximation it changes by 14% between a coarser mesh of phonons and this one. That goes for the figures that rest on it too, and the value in grains and the shares of the heat are only rough.", "The conductivity would be 14% higher without four-phonon scattering, and unchanged in the relaxation-time approximation.", "Our own correction for the longest sound waves, which phono3py's mesh samples poorly, gives 17% of the conductivity.", "Tunnelling isn't calculated again for the mean values without four-phonon scattering, with one isotope of each element and in grains, but is held at 0.38 W/(m K).", "By the fitted force constants, the lowest optical mode at Γ is 59 cm⁻¹, with 37% of its kinetic energy on In, 33% on O (19% on O1 and 14% on O4) and 24% on Cu; and the lowest mode of the waves that double the cell, at q = (1/2, 0, 0), is 49 cm⁻¹, moving the atoms mostly along b, with 40% of its kinetic energy on In, 25% on O, 25% on Cu and 10% on P.", "A separate calculation of its harmonic spectrum, by frozen waves, found no imaginary mode at its own wavevectors.", "The remaining notes are on the crystal's structure and ground state.", "Without a U, the gap in r²SCAN of a compound with moments on an open d shell can be several times too narrow."]}, "run_times": {"this_property": ["Drawing of randomly displaced supercells: 4 s on 4 vCPUs (Intel Xeon).", "r²SCAN single point, 26 runs (spin-polarised): from 77 s (192 atoms, 4 k-points) to 8.6 min (320 atoms, 2×2×2 k-mesh) on 16 vCPUs (AMD EPYC), summing to 75 min.", "PBEsol+U single point, 3 runs (64 atoms, spin-polarised): from 19 s (18 k-points) to 35 s (54 k-points) on 16 vCPUs (AMD EPYC), summing to 81 s.", "PBEsol+U search for the lowest filling of the orbitals (64 atoms, 4 k-points, spin-polarised, light settings): 1.7 min on 4 vCPUs (AMD EPYC).", "PBEsol+U relaxation (64 atoms, 18 k-points, spin-polarised, 7 steps): 56 s on 16 vCPUs (AMD EPYC).", "PBEsol+U single point with band energies, 2 runs (64 atoms, 54 k-points, spin-polarised): 69 s (bands at 35 k-points) and 1.8 min (bands at 59 k-points) on 16 vCPUs (AMD EPYC).", "PBEsol+U DFPT permittivity and Born charges with their ground state (64 atoms, 24 k-points, 32-point k-mesh for the field's response in a reduced basis, spin-polarised): 20 min on 32 vCPUs (AMD EPYC).", "phono3py and our own script, phonon Boltzmann transport with three-phonon scattering and randomly sampled four-phonon processes, after a fit of force constants to given forces (32 atoms, 175 three-phonon q-points): 12 min on 16 vCPUs (AMD EPYC).", "Together these used 36 vCPU-hours."]}}